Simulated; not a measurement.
{"formula": "BaAu2F8", "space_group": "I422", "property": "relaxed structure and formation energy", "method": {"name": "r²SCAN", "program": "our DFT code", "known_error": "On oxides and halides in our tests, it missed measured formation enthalpies by 0.07 eV per atom and volumes by 1% on average. Its competing phases and elements may have used any of our builds. Put on one zero, their energies agreed within 0.13 meV per atom in nine of ten, but about one magnetic run in fifty ended in another state."}, "notes": ["A learned potential took the relaxation's first steps, and DFT finished it. No distortion of lower symmetry was looked for, except any that an order of spins or orbitals brings, so the crystal may be unstable against one.", "The values with spin–orbit coupling rest on a further run, with no atom moved. All the others leave it out. In our tests on six compounds, our DFT code and VASP differed by 0.01 eV per atom on average in the coupling's effect on the formation energy.", "The hull is built from a list of measured and predicted phases of these elements, in the same method. Most of those were relaxed by a learned potential and then loosely by DFT, which in a few left the potential's cell as it was.", "In our tests the cohesive energies of 22 transition metals missed by 0.4 eV per atom on average, and a compound carries its elements' errors in proportion.", "The formation energy is relative to bcc Ba, fcc Au and F₂ molecules.", "In our tests on compounds of Rh, Ir, Pd, Pt or Au with oxygen or a halogen, the gap in r²SCAN was typically 30 to 50% narrower than HSE06's, which may itself be too wide.", "With spin–orbit coupling a gap in r²SCAN is usually too narrow, so it needn't be nearer the real one than the gap without."], "values": {"formation_energy_eV_per_atom": -2.081, "energy_above_hull_meV_per_atom": 23, "cohesive_energy_eV_per_atom": 3.53, "band_gap_eV": 2.89, "gap_is_direct": false, "least_direct_gap_eV": 2.93, "density_g_per_cm3": 5.61, "volume_Å3_per_atom": 18.38, "magnetic_order": "none", "formation_energy_with_spin_orbit_eV_per_atom": -2.103, "band_gap_with_spin_orbit_eV": 2.78, "least_direct_gap_with_spin_orbit_eV": 2.8, "dimensions_of_bonding": 3, "is_polar": false, "nearest_neighbours_Å": {"Au–F": 1.93, "Ba–F": 2.69}, "neighbours": {"Ba": "8 F at 2.69 Å [BaF₈ square antiprism]", "Au": "4 F at 1.93 Å [AuF₄ square]", "F": "1 Au at 1.93 Å and 1 Ba at 2.69 Å"}, "lowest_mixture_of_other_formulas": [{"formula": "AuF3", "space_group": "P6_122", "share_of_atoms": 0.727, "formation_energy_eV_per_atom": -1.152, "structure_is_from": "the Materials Project"}, {"formula": "BaF2", "space_group": "Fm-3m", "share_of_atoms": 0.273, "formation_energy_eV_per_atom": -4.183, "structure_is_from": "the Materials Project"}], "energy_above_that_mixture_meV_per_atom": -103}, "measured": ["Measured on BaAu2F8 (I-4): volume 16.55 Å³/atom (diffraction)."], "structure": {"cell": {"a": 5.823, "c": 11.927}, "sites": [["Ba", "2a", 0, 0, 0], ["Au", "4d", 0, 0.5, 0.25], ["F", "16k", 0.163, 0.3303, 0.8643]], "relaxed_in": "r²SCAN", "before_relaxation": {"source": "a calculated one from the Alexandria database", "space_group": "I422", "cell": {"a": 6.017, "c": 11.879}, "sites": [["Ba", "2a", 0, 0, 0], ["Au", "4d", 0, 0.5, 0.25], ["F", "16k", 0.1598, 0.3318, 0.8667]]}}, "notes_on_the_results": {"notes": ["Through its 8 F, Ba shares corners with 8 Au. Through its 4 F, Au shares corners with 4 Ba.", "The crystal lies 23 meV per atom above another structure of this formula, a measured one (COD 1510360) in space group I-4. That structure has a formation energy of −2.105 eV per atom and 16.4 Å³ per atom, and is listed with 22 atoms in its primitive cell. On its own mesh of k-points, that structure's gap is 3.1 eV in r²SCAN.", "No moments survive from a start with parallel spins.", "The band gap is indirect, from the zone-boundary point k = (0, 0, 1) to the zone-boundary point k = (0.5, 0.5, 0). The least direct gap lies at the zone-boundary point k = (0.5, 0.5, 0). Here k is in the reciprocal axes of the conventional cell."]}, "run_times": {"relaxation_and_ground_state": ["The learned potential PET-MAD, first guess at the structure, which DFT may not use (11 atoms): 16 s on 4 vCPUs (AMD EPYC).", "Our DFT code, r²SCAN single point, 3 runs (11 atoms): from 8 s (32 k-points) to 14 s (200 k-points) on 4 vCPUs (AMD EPYC), summing to 35 s.", "Our DFT code, r²SCAN relaxation (11 atoms, 75 k-points, 5 steps): 13 s on 4 vCPUs (AMD EPYC).", "Our DFT code, r²SCAN single point with band energies, 3 runs (11 atoms, 75 k-points): from 11 s (bands at 22 k-points) to 20 s (bands at 50 k-points) on 4 vCPUs (AMD EPYC), summing to 43 s.", "Our DFT code, r²SCAN+SOC single point with band energies (11 atoms, 32 k-points, bands at 9 k-points): 24 s on 4 vCPUs (AMD EPYC).", "Our DFT code, r²SCAN+SOC single point with band energies (11 atoms, 32 k-points, with a search for the band edges over many further k-points): 17 s on 16 vCPUs (AMD EPYC).", "Together these used 13 vCPU-minutes."]}}